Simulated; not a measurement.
{"formula": "C13H12F2N2O4", "space_group": "Pc", "property": "spin–orbit splittings at the band edges", "method": {"name": "r²SCAN with spin–orbit coupling", "program": "dft", "known_error": "In our tests on 11 semiconductors with no atom heavier than tellurium, r²SCAN's split-off energies were typically 5% under the measured ones (in Carrier and Wei, arXiv:cond-mat/0403409), while its gaps are usually too narrow, and its spin splittings have had only one test against measurement (Sakano et al., arXiv:1205.3005)."}, "notes": ["The bands, and so the gap, were made self-consistent with spin–orbit coupling, with no atom moved.", "Coordinates of k are in the reciprocal axes of the conventional cell.", "The remaining notes are on the crystal's structure and ground state.", "In a crystal of molecules, the gap in r²SCAN+rVV10 was typically 35 to 45% narrower than by G₀W₀ in our tests."], "values": {"r²SCAN_gap_without_the_coupling_eV": 3.21, "r²SCAN_gap_with_the_coupling_eV": 3.21, "valence_top_at": "Γ", "conduction_bottom_at": "zone-boundary point k = (0.5, 0.5, 0)", "valence_spin_splitting_meV": 0, "valence_spin_splitting_coefficient_α_eV_Å": "under 0.05", "conduction_spin_splitting_meV": 0, "conduction_spin_splitting_coefficient_α_eV_Å": "under 0.05"}, "structure": {"cell": {"a": 3.601, "b": 15.598, "c": 10.698, "beta": 92.34}, "sites": [["C", "2a", 0, 0.0026, 0], ["C", "2a", 0.0082, 0.4076, 0.3222], ["C", "2a", 0.0483, 0.0895, 0.0215], ["C", "2a", 0.0866, 0.4203, 0.4493], ["C", "2a", 0.08, 0.3277, 0.2704], ["C", "2a", 0.2294, 0.3525, 0.5194], ["C", "2a", 0.2308, 0.264, 0.3469], ["C", "2a", 0.6359, 0.1921, 0.7315], ["C", "2a", 0.7109, 0.039, 0.7977], ["C", "2a", 0.7642, 0.1258, 0.824], ["C", "2a", 0.8271, 0.02, 0.387], ["C", "2a", 0.8411, 0.4768, 0.2409], ["C", "2a", 0.9336, 0.1521, 0.9372], ["H", "2a", 0.0294, 0.4803, 0.4956], ["H", "2a", 0.0513, 0.4254, 0.858], ["H", "2a", 0.0261, 0.3162, 0.1715], ["H", "2a", 0.093, 0.0458, 0.5666], ["H", "2a", 0.2888, 0.3581, 0.6191], ["H", "2a", 0.2961, 0.2014, 0.3105], ["H", "2a", 0.4757, 0.3227, 0.9128], ["H", "2a", 0.4345, 0.2121, 0.5558], ["H", "2a", 0.4744, 0.3816, 0.0309], ["H", "2a", 0.5765, 0.0178, 0.7111], ["H", "2a", 0.7691, 0.3942, 0.7328], ["H", "2a", 0.9813, 0.2193, 0.9577], ["O", "2a", 0.3137, 0.3513, 0.97], ["O", "2a", 0.5245, 0.1617, 0.623], ["O", "2a", 0.6383, 0.2689, 0.7589], ["O", "2a", 0.6618, 0.4591, 0.143], ["N", "2a", 0.3011, 0.2762, 0.4696], ["N", "2a", 0.8902, 0.443, 0.7813], ["F", "2a", 0.2182, 0.1136, 0.1306], ["F", "2a", 0.7682, 0.1038, 0.3639]], "relaxed_in": "r²SCAN+rVV10", "starting_structure": "a measured one from the Crystallography Open Database"}, "ground_state": {"method": "r²SCAN+rVV10", "program": "dft", "energy_above_hull_meV_per_atom": 232, "magnetic_order": "none"}, "notes_on_the_results": {"notes": ["Without the coupling, neither edge is a threefold level that lies clear of the other bands, so no split-off energy is given.", "Spins at the valence edge: the band's two branches lie within 1 meV of each other. Near Γ they have no splitting that is linear in k, or one with a coefficient under 0.05 eV Å.", "Spins at the conduction edge: the band's two branches lie within 1 meV of each other. Near the zone-boundary point k = (0.5, 0.5, 0) they have no splitting that is linear in k, or one with a coefficient under 0.05 eV Å.", "The remaining notes are on the crystal's structure and ground state.", "Its volume ends 6% smaller than in the measured structure from which it began. The calculation leaves out thermal and zero-point expansion."]}, "run_times": {"this_property": ["r²SCAN single point, 2 runs (66 atoms): 10 s (20 k-points) and 27 s (60 k-points) on 16 vCPUs (AMD EPYC).", "r²SCAN single point with band energies, 2 runs (66 atoms, 20 k-points): 10 s (bands at 10 k-points) and 21 s (bands at 55 k-points) on 16 vCPUs (AMD EPYC).", "r²SCAN+SOC single point with band energies (66 atoms, 20 k-points, with a search for the band edges over many further k-points): 4.2 min on 16 vCPUs (Intel Xeon).", "Together these used 86 vCPU-minutes."]}}